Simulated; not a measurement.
{"material": "amorphous La₄₆Hf₃₈Si₁₆ oxynitride with 6% N", "family": "amorphous high-κ oxides", "design": {"base": "La", "second": "Hf", "second_percent": 38, "third": "Si", "third_percent": 16, "fourth": null, "fourth_percent": 0, "nitrogen": 6}, "nominal_atomic_percent": {"Hf": 13.98, "La": 16.92, "N": 3.79, "O": 59.42, "Si": 5.89}, "method": "One cell of this glass, which learned potentials quenched from the melt and DFT then relaxed. One cell's values scatter about the glass's. Springs kept the hot anions from pairing. So fast a quench leaves more disorder than a real glass has, and the composition may really crystallise or unmix. VASP then calculated the cells in r²SCAN+rVV10 at one k-point, without spin. A cell counts as relaxed if no force is over 0.15 eV/Å. A learned potential proposes how the ions follow a strain or a field, and directions in which it slides are pinned. That can leave one cell's modulus a fifth too high. The moduli are Voigt's averages, an upper bound. Neighbours are counted within 1.32 times the cation's usual distance to its three nearest anions, and their means are over the cations. The mean bond length averages each kind of bond's median. The formation energy is from the elements' crystals and molecules, whose runs had their own cutoff and k-meshes, with no correction. The electrons' responses are plain r²SCAN's. The spectrum is of independent electrons on a finer mesh, with the empty bands raised by HSE06's shift. Tauc's line is fitted where α is 30,000 to 200,000 per cm, and no gap is given where it ends well below the cells' lowest transitions. The index is at 633 nm, from ε∞ in a finite field, with that spectrum's dispersion.", "check_against_measurements": {"summary": "Against measurements on dense films and bulk glasses of oxides and oxynitrides, this method's mean error, and its root-mean-square error in a change, were: density 1% low and 5% (45 cases); Young's modulus 18% low and 21% (29 cases); index 1% high and 3% (34 cases); dielectric constant κ 3% low and 37% (76 cases); Tauc gap 13% low and 23% (31 cases, and 1 with no value). Over amorphous materials of all sorts, they were 1% high and 2% for 50 bond lengths, and 1% high and 13% for 53 coordination numbers. No formation energy or thermal conductivity was compared.", "properties": {"density": {"bar": "met", "least_change_taken_as_resolved": "12%"}, "Young's modulus": {"bar": "missed, with an error in a change of 21% (23% among films), against a bar of 11% and 64% for predicting no change", "least_change_taken_as_resolved": "26%"}, "refractive index": {"bar": "missed, with an error in a change of 4.1% among films, against a bar of 3.5% and 19% for predicting no change", "least_change_taken_as_resolved": "7%"}, "dielectric constant κ": {"bar": "missed, with an error in a change of 37% (45% among films), against a bar of 15% and 90% for predicting no change", "least_change_taken_as_resolved": "57%"}, "Tauc gap": {"bar": "missed, with an error in a change of 23%, against a bar of 9% and 39% for predicting no change", "least_change_taken_as_resolved": "26%"}, "mean bond length": {"bar": "missed, with an error in a change of 2.7% among films, against a bar of 2% and 22% for predicting no change", "least_change_taken_as_resolved": "4%"}, "mean coordination number": {"bar": "missed, with an error in a change of 13% (15% among films), against a bar of 10% and 69% for predicting no change", "least_change_taken_as_resolved": "17%"}}}, "known_limit": "In the comparison with measurements, five of nine films with much La or Zr had a calculated κ of 1.6 to 1.8 times the measured one, though two of LaLuO₃ had a third too little. So a rise in κ that comes from adding either may not be real.", "atoms_in_the_cell": {"Hf": 14, "La": 18, "N": 4, "O": 61, "Si": 6}, "density_g_per_cm3": 6.928, "youngs_modulus_gpa": 97.772, "mean_coordination": 6.184, "mean_bond_length_angstrom": 2.282, "formation_energy_ev_per_atom": -3.519, "bulk_modulus_gpa": 77.324, "shear_modulus_gpa": 37.918, "failures": [], "structure_from_the_learned_potential": {"cubic_cell_side_angstrom": 11.477, "positions_angstrom": {"Hf": [[8.194, 0.078, 6.553], [7.768, 0.382, 3.272], [10.422, 9.524, 8.291], [1.814, 6.488, 0.053], [2.709, 1.193, 11.21], [5.19, 6.985, 0.685], [0.224, 11.367, 6.12], [11.102, 1.834, 3.526], [4.461, 2.034, 4.628], [2.254, 10.9, 3.295], [9.012, 2.567, 1.429], [0.04, 2.87, 10.963], [8.885, 5.68, 11.445], [2.257, 3.36, 2.145]], "La": [[3.911, 4.112, 9.998], [5.366, 0.774, 8.801], [5.278, 11.235, 1.24], [10.876, 5.6, 8.623], [8.284, 2.846, 9.523], [8.854, 6.925, 5.993], [7.572, 9.428, 10.999], [9.874, 9.192, 3.475], [4.825, 5.276, 5.44], [1.313, 3.334, 6.225], [1.125, 8.14, 5.955], [6.521, 5.932, 8.806], [11.13, 11.266, 0.678], [3.482, 9.141, 9.801], [5.808, 3.723, 1.998], [5.869, 9.411, 4.636], [10.908, 5.411, 2.864], [8.256, 3.57, 5.568]], "N": [[8.671, 5.247, 9.47], [9.648, 0.722, 2.443], [10.274, 9.383, 10.31], [10.984, 6.603, 11.24]], "O": [[10.012, 11.425, 7.378], [3.954, 7.473, 4.438], [9.683, 3.319, 3.237], [3.716, 6.928, 10.692], [2.398, 10.495, 5.536], [1.343, 8.43, 11.172], [1.983, 3.372, 11.388], [4.052, 5.557, 7.944], [2.82, 1.322, 3.66], [0.819, 1.008, 10.568], [1.802, 1.038, 6.933], [7.54, 1.614, 7.641], [8.336, 1.337, 5.03], [8.006, 10.357, 4.806], [10.824, 8.947, 1.36], [1.568, 5.687, 6.919], [0.382, 11.361, 3.881], [7.167, 1.78, 1.869], [0.751, 10.029, 7.663], [1.833, 5.692, 9.514], [10.66, 7.16, 4.379], [1.74, 8.728, 3.506], [1.546, 5.264, 1.672], [6.034, 3.334, 4.55], [0.924, 3.575, 3.811], [4.021, 9.66, 2.995], [5.353, 8.979, 0.339], [8.144, 5.425, 4.059], [8.35, 9.345, 7.904], [4.347, 0.808, 6.226], [6.022, 8.784, 9.077], [3.819, 3.85, 3.279], [8.851, 6.64, 1.892], [2.083, 11.208, 1.34], [9.747, 1.704, 11.229], [10.657, 7.689, 7.532], [7.073, 6.861, 11.19], [4.793, 4.979, 0.452], [3.344, 7.332, 1.764], [3.611, 10.687, 8.024], [5.678, 0.458, 3.748], [6.476, 7.996, 6.581], [7.803, 3.996, 0.514], [6.357, 10.585, 7.017], [2.61, 7.817, 7.947], [10.32, 4.13, 0.666], [3.969, 11.206, 10.756], [7.697, 7.938, 3.895], [11.006, 3.34, 9.158], [6.893, 5.27, 6.633], [6.115, 3.616, 9.341], [7.35, 10.301, 2.001], [6.18, 6.295, 2.445], [9.953, 4.953, 6.464], [3.561, 3.405, 5.903], [10.807, 9.627, 5.52], [0.587, 2.063, 1.697], [3.521, 1.974, 9.523], [6.75, 0.005, 10.565], [3.884, 2.111, 1.141], [11.104, 1.801, 5.563]], "Si": [[3.233, 8.165, 3.151], [2.575, 6.226, 8.095], [6.736, 9.139, 7.686], [11.117, 8.305, 11.333], [7.679, 6.567, 3.022], [3.042, 11.455, 6.738]]}}, "structure_relaxed_by_dft": {"cubic_cell_side_angstrom": 11.412, "positions_angstrom": {"Hf": [[8.146, 0.034, 6.523], [7.722, 0.359, 3.255], [10.362, 9.489, 8.249], [1.906, 6.414, 0.095], [2.694, 1.201, 11.153], [5.157, 6.954, 0.674], [0.19, 11.328, 6.088], [11.045, 1.824, 3.482], [4.41, 2.032, 4.598], [2.214, 10.835, 3.268], [8.933, 2.521, 1.38], [0.051, 2.853, 10.87], [8.846, 5.659, 11.38], [2.261, 3.356, 2.142]], "La": [[3.921, 4.089, 9.954], [5.349, 0.8, 8.759], [5.253, 11.183, 1.26], [10.878, 5.607, 8.6], [8.296, 2.857, 9.385], [8.813, 6.845, 5.974], [7.562, 9.38, 10.973], [9.801, 9.126, 3.449], [4.801, 5.231, 5.399], [1.233, 3.343, 6.229], [1.117, 8.105, 5.921], [6.473, 5.967, 8.728], [11.06, 11.186, 0.631], [3.423, 9.121, 9.767], [5.762, 3.718, 1.983], [5.795, 9.353, 4.639], [10.825, 5.379, 2.845], [8.247, 3.506, 5.512]], "N": [[8.646, 5.275, 9.393], [9.59, 0.703, 2.377], [10.233, 9.297, 10.27], [10.949, 6.521, 11.213]], "O": [[9.961, 11.404, 7.384], [3.888, 7.394, 4.4], [9.622, 3.283, 3.175], [3.794, 6.898, 10.554], [2.397, 10.436, 5.492], [1.381, 8.339, 11.087], [1.971, 3.382, 11.319], [4.083, 5.537, 7.881], [2.768, 1.32, 3.617], [0.822, 1.002, 10.466], [1.768, 1.039, 6.891], [7.492, 1.614, 7.551], [8.355, 1.281, 4.986], [7.93, 10.275, 4.783], [10.819, 8.885, 1.371], [1.583, 5.693, 6.867], [0.34, 11.273, 3.845], [7.088, 1.742, 1.848], [0.759, 9.96, 7.613], [1.881, 5.656, 9.46], [10.628, 7.11, 4.37], [1.686, 8.678, 3.49], [1.527, 5.239, 1.711], [6.021, 3.288, 4.507], [0.913, 3.551, 3.796], [3.978, 9.599, 2.985], [5.325, 8.933, 0.41], [8.161, 5.365, 3.979], [8.289, 9.368, 7.876], [4.322, 0.819, 6.2], [5.979, 8.738, 9.073], [3.806, 3.818, 3.314], [8.781, 6.711, 1.856], [2.075, 11.132, 1.304], [9.682, 1.695, 11.1], [10.569, 7.649, 7.492], [6.994, 6.789, 11.12], [4.464, 4.969, 0.61], [3.266, 7.321, 1.707], [3.583, 10.643, 7.998], [5.626, 0.414, 3.734], [6.452, 7.904, 6.609], [7.73, 4.003, 0.524], [6.273, 10.516, 6.965], [2.627, 7.807, 7.897], [10.241, 4.088, 0.62], [3.988, 11.185, 10.693], [7.613, 7.865, 3.943], [10.993, 3.331, 9.044], [6.901, 5.209, 6.583], [6.096, 3.581, 9.33], [7.362, 10.183, 2.008], [6.13, 6.247, 2.438], [9.978, 4.868, 6.427], [3.513, 3.384, 5.886], [10.664, 9.596, 5.534], [0.6, 2.053, 1.651], [3.477, 1.982, 9.449], [6.764, 0.0, 10.505], [3.883, 2.101, 1.147], [11.005, 1.807, 5.521]], "Si": [[3.175, 8.116, 3.121], [2.609, 6.214, 8.046], [6.678, 9.097, 7.675], [11.096, 8.217, 11.284], [7.631, 6.539, 3.006], [3.017, 11.399, 6.705]]}}, "run_times": ["melt and quench on the learned potential PET-MAD-S 1.6 (with VASP's single points, to correct its pressure), 6 runs (98 to 103 atoms): 4,159 to 6,564 s each on 4 vCPUs (Intel Xeon).", "r²SCAN+rVV10 relaxation in VASP, 6 runs (98 to 103 atoms): 462 to 8,015 s each on 16 vCPUs (AMD EPYC, Intel Xeon).", "r²SCAN response to a field in VASP, 4 runs (98 to 103 atoms): 1,988 to 4,349 s each on 16 vCPUs (AMD EPYC, Intel Xeon).", "r²SCAN+rVV10 force constants in VASP, 4 runs (98 to 103 atoms): 1,110 to 2,280 s each on 16 vCPUs (AMD EPYC).", "r²SCAN+rVV10 elastic constants in VASP, 6 runs (98 to 103 atoms): 1,207 to 3,556 s each on 16 vCPUs (AMD EPYC, Intel Xeon).", "HSE06 levels in VASP, 4 runs (98 to 103 atoms): 439 to 663 s each on 16 vCPUs (AMD EPYC, Intel Xeon).", "r²SCAN optical spectrum in VASP, 4 runs (98 to 103 atoms): 822 to 1,554 s each on 16 vCPUs (AMD EPYC, Intel Xeon)."]}